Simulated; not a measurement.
{"formula": "HfV3O9", "space_group": "Cc", "property": "refractive index and optical absorption", "method": {"name": "r²SCAN+U by independent particles, moved to HSE06's gap, without excitons, local fields, phonons or spin–orbit coupling", "program": "dft", "known_error": "We have no test on magnets, and in our tests on 54 other crystals with direct gaps over 1.2 eV, it missed the refractive index measured below the gap by 3% on average."}, "notes": ["HSE06 can hold up moments and open a false gap in a compound that is really a metal, as many with one d electron or a mixed valence are.", "The onsets share the error of HSE06's gap. In our tests on seven magnetic oxides of Ti or V, HSE06's gap was 0.9 to 2.2 eV wider than the measured one.", "The remaining notes are on the crystal's structure and ground state.", "r²SCAN+U can choose the wrong magnetic order, or give one to a crystal that really has none.", "A U can give moments to a compound with one d electron that really has none, as it does the metal SrVO₃, and VO₂, whose ions really pair."], "caution": "Some of these results are doubtful; see the notes after them.", "structure": {"cell": {"a": 14.562, "b": 7.153, "c": 10.452, "beta": 126.57}, "sites": [["Hf", "4a", 0, 0.2433, 0], ["V", "4a", 0.1284, 0.4064, 0.8181], ["V", "4a", 0.2543, 0.0413, 0.7553], ["V", "4a", 0.3645, 0.3987, 0.6746], ["O", "4a", 0.0259, 0.3536, 0.8425], ["O", "4a", 0.091, 0.4554, 0.1606], ["O", "4a", 0.1451, 0.0828, 0.1007], ["O", "4a", 0.2005, 0.192, 0.8217], ["O", "4a", 0.2467, 0.4907, 0.5038], ["O", "4a", 0.3242, 0.1715, 0.6953], ["O", "4a", 0.3497, 0.1072, 0.4005], ["O", "4a", 0.4042, 0.4695, 0.3333], ["O", "4a", 0.4708, 0.3779, 0.6549]], "relaxed_in": "r²SCAN+U (U = 1 eV on V)", "starting_structure": "a calculated one from the Alexandria database"}, "values": {"refractive_index_at_long_wavelengths": 2.07, "electronic_permittivity": 4.27, "refractive_index_at_589_nm": 2.5, "refractive_index_at_589_nm_by_polarisation": {"at 3° from a": 2.21, "along b": 2.51, "nearly perpendicular to the ab plane": 2.74}, "birefringence_at_long_wavelengths": 0.102, "birefringence_at_589_nm": 0.529, "abbe_number": null, "onset_of_direct_absorption_at_1_per_μm_eV": 2.1, "onset_above_band_gap_eV": 0.26, "onset_of_direct_absorption_at_10_per_μm_eV": 2.35, "direct_absorption_at_589_nm_per_μm": 1.0, "efficiency_of_an_ideal_solar_cell_0.5_μm_thick_by_direct_absorption_percent": 18.0}, "ground_state": {"method": "r²SCAN+U", "program": "dft", "energy_above_hull_meV_per_atom": 51, "magnetic_order": "ferromagnetic", "kind_of_order_is_decided_in_this_method": false}, "notes_on_the_results": {"notes": ["Every transition is moved up by 1.16 eV, which makes the least direct gap 1.98 eV, as in HSE06. The band gap in HSE06 is 1.84 eV, and without phonons nothing is absorbed between the two.", "The transition across r²SCAN+U's least direct gap, at Γ, is forbidden or nearly so: its Kane energy 2|p|²/m is under 0.01 eV. The first transition at that point whose mean Kane energy is 1 eV or more lies 2.61 eV higher.", "The polarisations' onsets lie close together: their spread, from where one reaches 1 per μm to where all do, is 0.07 eV.", "Up to 9 eV, the mean ε₂, smoothed, has peaks of 4.1 at 2.5 eV, 1.1 at 3.2 eV, 5.4 at 5.2 eV and 4.7 at 5.9 eV.", "Light of 589 nm lies above the direct gap, so the index there is the real part of a complex one, which we haven't tested and which can change fast with the wavelength. The mean index doesn't rise from 656 nm to 486, where it is 2.29 and 2.13, so it has no Abbe number.", "Sunlight (AM1.5G) offers 18.4 mA/cm² above the band gap of 1.84 eV, of which a film 500 nm thick on a mirror, with no reflection at its front, absorbs 12.8 by direct transitions. With only the radiative loss of a perfect absorber with that gap, a film's efficiency would be 18.0%. That is as uncertain as the absorption near the edge.", "The shift exceeds the gap that it corrects, so the strength of the absorption near the edge is uncertain. Where that absorption is strong, the index is uncertain too, even at long wavelengths. In a magnet one shift for all transitions is crude, and those within an ion's own shell, which colour many such crystals, are missing.", "The remaining notes are on the crystal's structure and ground state.", "The magnetic order is undecided, since the lowest states are too close to rank with confidence."]}, "run_times": {"this_property": ["HSE06 single point with band energies (26 atoms, 18 k-points, bands at 4 k-points, spin-polarised): 2.1 min on 16 vCPUs (AMD EPYC).", "r²SCAN+U single point with independent-particle optics, 2 runs (26 atoms, 96 k-points, spin-polarised): 2.2 min (1 k-point for the optics, 75 empty bands) and 32 min (129 empty bands) on 16 vCPUs (AMD EPYC).", "Together these used 9.6 vCPU-hours."]}}